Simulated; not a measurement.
{"formula": "FeZn2Ga", "space_group": "I4/mmm", "property": "plasma frequency and Fermi velocity", "method": {"name": "r²SCAN", "program": "The DFT code and BoltzTraP2 26.3.1", "known_error": "In our tests on 28 metals, its plasma frequencies missed the measured ones by 13% in the median and were mostly too high, most of all in the magnets Fe and FeSn, at 1.7 and 2.6 times the measured."}, "notes": ["BoltzTraP2 interpolated the bands from 192 irreducible k-points. The sums over the Fermi surface are at 300 K, without spin–orbit coupling. The plasma frequency is Drude's, unscreened. All electrons are taken to have one mean free path λ, which isn't calculated. Correlations that make electrons heavier are left out.", "These are the figures of the magnetic order that is given, and can change much with that order.", "The remaining notes are on the crystal's structure and ground state.", "r²SCAN puts the magnetic metals Cr, Fe and Co too low in energy beside many of their compounds, so one that has been made can seem unstable, most of all where that element is among its competing phases.", "r²SCAN can give a metal moments that are too large, or that the real one lacks, and can choose the wrong order."], "caution": "The crystal's structure or ground state is in some doubt; see the notes after the results.", "values": {"plasma_frequency_eV": 3.12, "rms_fermi_velocity_1e5_m_per_s": 3.9, "resistivity_times_mean_free_path_1e-16_ohm_m2": 22.7, "lowest_plasma_frequency_eV": 2.86, "highest_plasma_frequency_eV": 3.24, "resistivity_times_mean_free_path_along_best_axis_1e-16_ohm_m2": 21.7, "resistivity_times_mean_free_path_along_worst_axis_1e-16_ohm_m2": 23.3}, "structure": {"cell": {"a": 3.612, "c": 8.13}, "sites": [["Fe", "2a", 0, 0, 0], ["Zn", "4d", 0, 0.5, 0.25], ["Ga", "2b", 0, 0, 0.5]], "relaxed_in": "r²SCAN", "starting_structure": "a calculated one from the Alexandria database"}, "ground_state": {"method": "r²SCAN", "program": "dft", "energy_above_hull_meV_per_atom": 64, "magnetic_order": "antiferromagnetic"}, "notes_on_the_results": {"notes": ["The plasma frequency is 3.24 eV in the ab plane and 2.86 along c, with a root mean square of 3.12. On their own k-mesh, these sums have 0.32 states per eV and atom at the Fermi level.", "The resistivity times λ is 23.3 × 10⁻¹⁶ Ω m² in the ab plane and 21.7 along c, with a harmonic mean of 22.7.", "The remaining notes are on the crystal's structure and ground state.", "The crystal's relaxation moved far from the starting structure.", "The crystal's relaxation began in space group Immm with 4 atoms in the primitive cell, and ended within 0.03 Å of the higher symmetry of space group I4/mmm."]}, "run_times": {"this_property": ["r²SCAN single point with band energies, 3 runs (8 atoms, 800 k-points, spin-polarised): from 12 s (bands at 192 k-points) to 16 s (bands at 320 k-points) on 16 vCPUs, summing to 41 s.", "BoltzTraP2, band interpolation and Boltzmann transport, 2 runs (8 atoms, 10 bands): 7 s (75 irreducible k-points) and 7 s (192 irreducible k-points) on 4 vCPUs (AMD EPYC).", "Together these used 12 vCPU-minutes."]}}